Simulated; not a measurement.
{"formula": "ScZr2Si2", "space_group": "P4/mbm", "property": "magnetic ground state among collinear orders", "method": {"name": "r²SCAN", "program": "dft", "known_error": "On metals with no moment on V to Ni or in an f shell in our tests, it told rightly whether a magnet has a net moment or is an antiferromagnet in 4 of 7, gave moments to 7 of 18 that have no magnetic order, and made weak magnets' moments several times too large. Its competing phases and elements may have used any of our builds. Put on one zero, their energies agreed within 0.13 meV per atom in nine of ten, but about one magnetic run in fifty ended in another state."}, "notes": ["The moments are spins alone, and a site's is that within a sphere whose radius is about 0.4 of its atom's shortest bond.", "The polarisation is averaged over about 0.1 eV."], "caution": "Some of these results are doubtful; see the notes after them.", "structure": {"cell": {"a": 7.08, "c": 3.751}, "sites": [["Sc", "2a", 0, 0, 0], ["Zr", "4h", 0.1708, 0.6708, 0.5], ["Si", "4g", 0.3765, 0.8765, 0]], "relaxed_in": "r²SCAN", "starting_structure": "a calculated one from the Alexandria database"}, "values": {"magnetic_order": "ferromagnetic", "kind_of_order_is_decided_in_this_method": false, "net_moment_μB_per_formula_unit": 0.82, "magnetisation_T": 0.1, "site_moments_μB": {"Sc": 0.18, "Zr": 0.12}, "spin_polarisation_at_fermi_level_percent": 13, "list_of_orders": [{"order": "parallel spins", "energy_meV_per_magnetic_atom": 0}, {"order": "no moments", "energy_meV_per_magnetic_atom": 6.3}]}, "ground_state": {"method": "r²SCAN", "program": "dft", "energy_above_hull_meV_per_atom": 21}, "notes_on_the_results": {"notes": ["By their coarse meshes of k-points, the list's energies can be several meV off.", "The magnetic order is undecided, since a rougher run with opposed spins, which are slight within the atomic spheres, ended near or below parallel spins and wasn't followed up. The values are for the lowest of the other states. DFT often gives a metal weak moments that the real one lacks, so this one's may not be real.", "No state is clearly lower than this one, of those found from nine collinear starts. The list's distances and energies, per Sc or Zr atom, are from rougher runs with fewer k-points, on the structure relaxed from parallel spins. With the two compared states relaxed and with the full k-points, the best other state lies 6.8 meV per Sc or Zr atom higher. One rougher run, whose opposed spins are slight within the atomic spheres, ended 2.7 meV per Sc or Zr atom above parallel spins, and isn't counted among the other states. So parallel spins may lead by less or not at all."]}}